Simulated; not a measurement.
{"material": "amorphous Ge₀.₉Al₀.₁O₁.₆₇N₀.₁₉ on Si", "family": "amorphous insulators on silicon, germanium and other cubic channels", "design": {"channel": "Si", "host": "Ge", "guest": "Al", "share": 0.1, "nitrogen": 0.1}, "what": "one cell of amorphous Ge₀.₉Al₀.₁O₁.₆₇N₀.₁₉", "formula": "Al4Ge37N8O68", "method": "Quenched from the melt with the learned potential PET-MAD, which also gave the vibrations, and relaxed with its cell in r²SCAN (our DFT code). The gap with vibrations is from one snapshot, so its difference from the gap at rest is noisy. A gap is at Γ. It passes over one filled level for every 20 anions, and up to as many empty ones that are spread over fewer than ten atoms. The optical permittivity is from r²SCAN in VASP.", "check_against_measurements": {"summary": "This method failed its check, against internal photoemission from one group on 12 channels and photoemission from seven groups on silicon. Between channels, a change in the insulator's conduction edge over the channel's valence edge was 0.68 eV off (root mean square), where 0.5 was allowed and predicting no change gives 0.70. A change of insulator was 0.69 eV off for electrons, against 0.64, and 0.87 for holes, against 0.92. Without silica, both were about twice as far off as predicting no change. Against internal photoemission, the conduction edges of insulators other than silica lay 0.5 eV too low on silicon, on average, and 0.5 eV too high on germanium. Barriers for holes were 0.7 eV too high on average, and Al₂O₃'s and HfO₂'s on silicon 0.9 to 2.3 eV too high. Nine of the alloy channels weren't compared, SiGe among them. The channel's gap, which the barrier for electrons subtracts, is unchecked, as are the density, the permittivity and the bonds.", "properties": {}}, "caveats": ["By our own rule, a cell is partly crystallised if its cations' strongest Bragg peak is over half a perfect crystal's. Glassy ones have 0.15 to 0.4 of it, and some lie between.", "The hybrid's gaps of these glasses can miss those of real films by about 2 eV either way. Silica's is 9.9 eV against a measured 8.9 (Afanas'ev and Stesmans, 2000)."], "quench_ps": 14.7, "partly_crystallised": false, "density_g_cm3": 3.764, "optical_permittivity_zz": 2.87, "gap_ev": {"r2scan": 3.166, "hse06": 4.265, "dielectric_dependent_pbe0": 5.981, "dielectric_dependent_pbe0_with_vibrations": 5.739}, "cations": {"Al": {"anions_around": 4.25, "median_bond_angstrom": 1.756}, "Ge": {"anions_around": 4.081, "median_bond_angstrom": 1.762}}, "largest_force_left_ev_angstrom": 0.028, "structure_from_learned_potential": {"lattice_angstrom": [[12.097, 0.0, 0.0], [0.0, 12.097, 0.0], [0.0, 0.0, 12.097]], "sites_fractional": [["O", 0.997, 0.009, 0.09], ["Al", 0.3234, 0.1751, 0.1763], ["O", 0.5326, 0.6746, 0.6276], ["O", 0.8331, 0.7556, 0.5656], ["Ge", 0.0992, 0.1072, 0.038], ["O", 0.8969, 0.5597, 0.4392], ["Ge", 0.1545, 0.4271, 0.3436], ["O", 0.6105, 0.3598, 0.0243], ["Ge", 0.5862, 0.3764, 0.1666], ["O", 0.0276, 0.14, 0.2753], ["O", 0.1489, 0.3272, 0.2386], ["Ge", 0.7707, 0.0529, 0.3036], ["O", 0.647, 0.1307, 0.0355], ["Ge", 0.3363, 0.9187, 0.4679], ["O", 0.6701, 0.7025, 0.9828], ["O", 0.3728, 0.0421, 0.5336], ["Ge", 0.2434, 0.9812, 0.8673], ["Ge", 0.7879, 0.0219, 0.7989], ["N", 0.8331, 0.9907, 0.6582], ["Ge", 0.5169, 0.8147, 0.5943], ["O", 0.7406, 0.0676, 0.4443], ["O", 0.9259, 0.3565, 0.2788], ["N", 0.5907, 0.3346, 0.6254], ["O", 0.7897, 0.1822, 0.2426], ["O", 0.7871, 0.3455, 0.4333], ["Ge", 0.0746, 0.0984, 0.4998], ["O", 0.7288, 0.8894, 0.8086], ["O", 0.4747, 0.4659, 0.1768], ["Ge", 0.945, 0.3342, 0.9691], ["O", 0.1973, 0.8764, 0.7742], ["O", 0.3896, 0.2696, 0.5433], ["Ge", 0.9231, 0.4179, 0.4392], ["O", 0.6167, 0.5266, 0.8421], ["O", 0.3414, 0.1856, 0.3174], ["O", 0.5369, 0.1002, 0.6894], ["O", 0.1982, 0.8742, 0.9791], ["O", 0.7043, 0.4197, 0.2306], ["Ge", 0.0208, 0.9934, 0.2729], ["Ge", 0.617, 0.215, 0.717], ["O", 0.999, 0.4609, 0.0398], ["O", 0.3429, 0.2902, 0.0941], ["O", 0.9443, 0.1629, 0.5094], ["Ge", 0.1435, 0.9021, 0.6431], ["Ge", 0.7298, 0.37, 0.5745], ["O", 0.1421, 0.4069, 0.6704], ["Al", 0.7835, 0.3166, 0.2865], ["Ge", 0.4116, 0.0313, 0.6753], ["Ge", 0.5851, 0.1194, 0.1612], ["O", 0.8787, 0.9597, 0.2812], ["O", 0.7885, 0.8944, 0.0699], ["O", 0.0366, 0.8027, 0.65], ["N", 0.0231, 0.2382, 0.0574], ["Ge", 0.8223, 0.1001, 0.5582], ["O", 0.3755, 0.9917, 0.9317], ["O", 0.1045, 0.6722, 0.0736], ["Ge", 0.9989, 0.4323, 0.6918], ["Ge", 0.6669, 0.8174, 0.0763], ["O", 0.4398, 0.8877, 0.693], ["O", 0.7112, 0.1449, 0.8207], ["O", 0.6549, 0.7576, 0.2048], ["O", 0.3742, 0.4534, 0.6955], ["Ge", 0.762, 0.8427, 0.665], ["Ge", 0.9084, 0.9316, 0.0021], ["O", 0.8879, 0.0341, 0.9023], ["Ge", 0.1855, 0.6182, 0.1818], ["Ge", 0.8484, 0.6118, 0.5705], ["N", 0.7223, 0.5237, 0.5842], ["O", 0.6283, 0.6629, 0.4079], ["O", 0.4933, 0.4911, 0.4916], ["O", 0.2583, 0.5157, 0.1134], ["O", 0.3533, 0.8568, 0.1351], ["O", 0.1058, 0.8872, 0.2176], ["Ge", 0.2412, 0.5046, 0.717], ["O", 0.8101, 0.3015, 0.9609], ["Ge", 0.4553, 0.3898, 0.5875], ["Ge", 0.673, 0.6535, 0.8509], ["N", 0.1045, 0.6495, 0.8516], ["O", 0.5816, 0.2904, 0.8426], ["O", 0.2293, 0.8529, 0.5382], ["O", 0.2049, 0.6278, 0.6466], ["O", 0.0944, 0.0354, 0.6293], ["Ge", 0.0743, 0.6735, 0.6956], ["N", 0.9925, 0.4032, 0.8395], ["Ge", 0.3677, 0.4292, 0.0811], ["Al", 0.6815, 0.2381, 0.9481], ["O", 0.3, 0.0688, 0.7545], ["Ge", 0.5439, 0.6946, 0.2866], ["N", 0.9634, 0.5781, 0.6679], ["Ge", 0.1077, 0.7673, 0.9618], ["O", 0.6424, 0.0151, 0.2442], ["O", 0.5608, 0.2459, 0.2283], ["O", 0.4493, 0.8274, 0.4659], ["O", 0.8995, 0.3784, 0.5958], ["Ge", 0.2468, 0.8597, 0.2334], ["O", 0.1388, 0.0797, 0.9035], ["O", 0.0627, 0.3956, 0.4514], ["Ge", 0.0226, 0.2663, 0.2066], ["O", 0.5582, 0.9014, 0.0337], ["O", 0.1123, 0.5523, 0.288], ["O", 0.2809, 0.3991, 0.4044], ["O", 0.9701, 0.8126, 0.9468], ["Ge", 0.2977, 0.2535, 0.4326], ["O", 0.442, 0.0768, 0.1387], ["O", 0.0691, 0.9837, 0.4125], ["Al", 0.5431, 0.4195, 0.9056], ["O", 0.7535, 0.2185, 0.6252], ["O", 0.4121, 0.4557, 0.9471], ["Ge", 0.5963, 0.5883, 0.5264], ["O", 0.2107, 0.0966, 0.1281], ["O", 0.1735, 0.1996, 0.4828], ["O", 0.6456, 0.8747, 0.5844], ["Ge", 0.0679, 0.5082, 0.9209], ["O", 0.3012, 0.9476, 0.333], ["O", 0.7461, 0.6974, 0.7409], ["Ge", 0.4255, 0.9511, 0.0576], ["O", 0.2531, 0.7176, 0.2606], ["N", 0.2007, 0.5592, 0.8641]]}, "structure_after_r2scan": {"lattice_angstrom": [[12.13, 0.168, 0.247], [0.168, 11.989, -0.112], [0.247, -0.112, 12.127]], "sites_fractional": [["O", 0.9966, 0.01, 0.0893], ["Al", 0.3199, 0.1759, 0.1714], ["O", 0.5261, 0.6729, 0.6231], ["O", 0.8397, 0.7548, 0.5657], ["Ge", 0.099, 0.105, 0.0372], ["O", 0.899, 0.5566, 0.4416], ["Ge", 0.1527, 0.4268, 0.34], ["O", 0.6109, 0.3618, 0.031], ["Ge", 0.5782, 0.3772, 0.1737], ["O", 0.0267, 0.1445, 0.276], ["O", 0.1478, 0.3283, 0.2313], ["Ge", 0.7688, 0.0573, 0.3038], ["O", 0.6483, 0.1301, 0.0374], ["Ge", 0.3404, 0.9172, 0.4672], ["O", 0.6947, 0.7043, 0.9869], ["O", 0.374, 0.0415, 0.5341], ["Ge", 0.2483, 0.9751, 0.8659], ["Ge", 0.7927, 0.0219, 0.7988], ["N", 0.8311, 0.991, 0.6545], ["Ge", 0.5199, 0.8142, 0.5925], ["O", 0.7404, 0.0782, 0.4458], ["O", 0.9206, 0.361, 0.2769], ["N", 0.5883, 0.335, 0.6286], ["O", 0.7866, 0.1856, 0.2412], ["O", 0.7865, 0.3421, 0.4363], ["Ge", 0.078, 0.0983, 0.5047], ["O", 0.7372, 0.8887, 0.8095], ["O", 0.4634, 0.4675, 0.1823], ["Ge", 0.9432, 0.3321, 0.9675], ["O", 0.2054, 0.8726, 0.7696], ["O", 0.3948, 0.2686, 0.5311], ["Ge", 0.9211, 0.4127, 0.4394], ["O", 0.6247, 0.5299, 0.8528], ["O", 0.3341, 0.1816, 0.3121], ["O", 0.5347, 0.1049, 0.6895], ["O", 0.2033, 0.866, 0.9749], ["O", 0.6914, 0.4211, 0.2405], ["Ge", 0.022, 0.9973, 0.2773], ["Ge", 0.6164, 0.2162, 0.7204], ["O", 0.9918, 0.4627, 0.0362], ["O", 0.347, 0.2891, 0.0897], ["O", 0.9462, 0.164, 0.5127], ["Ge", 0.1457, 0.8994, 0.645], ["Ge", 0.7282, 0.369, 0.5784], ["O", 0.1393, 0.4041, 0.6613], ["Al", 0.779, 0.3208, 0.289], ["Ge", 0.4123, 0.0349, 0.6742], ["Ge", 0.582, 0.1188, 0.1627], ["O", 0.8812, 0.963, 0.2855], ["O", 0.7891, 0.9053, 0.0741], ["O", 0.0354, 0.8063, 0.6579], ["N", 0.0212, 0.2389, 0.0567], ["Ge", 0.8237, 0.1011, 0.5573], ["O", 0.3789, 0.9839, 0.9286], ["O", 0.0984, 0.6773, 0.0798], ["Ge", 0.9958, 0.429, 0.69], ["Ge", 0.6746, 0.8208, 0.0809], ["O", 0.4406, 0.8902, 0.6924], ["O", 0.707, 0.1416, 0.8223], ["O", 0.6609, 0.7636, 0.2097], ["O", 0.3696, 0.4508, 0.6887], ["Ge", 0.763, 0.8442, 0.6633], ["Ge", 0.9093, 0.9374, 0.0016], ["O", 0.8898, 0.0373, 0.9001], ["Ge", 0.1786, 0.6206, 0.1832], ["Ge", 0.8464, 0.6095, 0.5737], ["N", 0.7203, 0.5231, 0.5843], ["O", 0.6344, 0.6608, 0.4066], ["O", 0.5002, 0.4858, 0.4852], ["O", 0.2477, 0.5122, 0.111], ["O", 0.3565, 0.854, 0.1311], ["O", 0.1123, 0.8944, 0.2144], ["Ge", 0.235, 0.5013, 0.7097], ["O", 0.8101, 0.2981, 0.9582], ["Ge", 0.4569, 0.387, 0.5815], ["Ge", 0.6785, 0.6577, 0.8552], ["N", 0.0991, 0.6464, 0.8526], ["O", 0.5855, 0.2954, 0.847], ["O", 0.2317, 0.8506, 0.5347], ["O", 0.1973, 0.6253, 0.6426], ["O", 0.0943, 0.0345, 0.6325], ["Ge", 0.0666, 0.6727, 0.6983], ["N", 0.9914, 0.3983, 0.8371], ["Ge", 0.3652, 0.4302, 0.0823], ["Al", 0.6814, 0.2375, 0.9501], ["O", 0.3008, 0.0714, 0.7593], ["Ge", 0.5496, 0.699, 0.2912], ["N", 0.957, 0.5774, 0.6728], ["Ge", 0.1079, 0.7648, 0.9637], ["O", 0.6423, 0.0183, 0.2475], ["O", 0.5509, 0.2461, 0.2315], ["O", 0.4582, 0.8281, 0.4634], ["O", 0.8979, 0.3777, 0.5964], ["Ge", 0.2508, 0.8596, 0.2335], ["O", 0.1378, 0.0723, 0.9024], ["O", 0.06, 0.3847, 0.4449], ["Ge", 0.0218, 0.2692, 0.2048], ["O", 0.5629, 0.8959, 0.0305], ["O", 0.1085, 0.5558, 0.293], ["O", 0.2767, 0.3986, 0.4008], ["O", 0.9722, 0.815, 0.9452], ["Ge", 0.2966, 0.2528, 0.4306], ["O", 0.4421, 0.0747, 0.1357], ["O", 0.0715, 0.9855, 0.4128], ["Al", 0.5488, 0.425, 0.9138], ["O", 0.7549, 0.2209, 0.6315], ["O", 0.4158, 0.4633, 0.9519], ["Ge", 0.5973, 0.5853, 0.5228], ["O", 0.2112, 0.098, 0.1218], ["O", 0.1783, 0.1966, 0.4921], ["O", 0.6476, 0.8736, 0.5852], ["Ge", 0.0642, 0.5039, 0.9165], ["O", 0.3076, 0.9438, 0.3331], ["O", 0.7339, 0.6982, 0.7339], ["Ge", 0.4285, 0.948, 0.0535], ["O", 0.2526, 0.7162, 0.2576], ["N", 0.1966, 0.5523, 0.8588]]}, "run_times": ["r²SCAN and HSE06 on the channel's crystal in our DFT code (8 atoms): 26 s on 16 vCPUs (Intel Xeon).", "melt, quench and vibrations of the glass with PET-MAD, 6 runs (117 atoms): 1,802 to 2,969 s each on 4 vCPUs (AMD EPYC, Intel Xeon).", "r²SCAN relaxation of the glass in our DFT code, 6 runs (117 atoms): 127 to 879 s each on 16 vCPUs (AMD EPYC, Intel Xeon).", "levels of the glass in our DFT code, once with HSE06 and twice with dielectric-dependent PBE0, 6 runs (117 atoms): 381 to 1,161 s each on 16 vCPUs (AMD EPYC, Intel Xeon).", "melt and quench of the insulator on the channel with PET-MAD, 10 runs (229 atoms): 546 to 2,068 s each on 16 vCPUs (AMD EPYC, Intel Xeon).", "r²SCAN relaxation of the stack in our DFT code, 10 runs (229 atoms): 94 to 533 s each on 16 vCPUs (AMD EPYC, Intel Xeon)."]}